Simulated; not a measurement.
{"series": "Ions by the loss of Me from AsMe2X, in the gas", "what_changes": "the ligand X", "about": "These values are gathered from the members' own records, and the series may have further members that aren't given here. A pair of members is compared in the methods that have both. The methods disagree on it if two put it in opposite orders, each by more than any stated margin, and it's otherwise too close to tell if one is within that margin. Signs are counted likewise. A percentage is null where the mean size is within the margin. Agreement between methods doesn't show that they're right.", "quantities": [{"quantity": "the threshold at 0 K of dissociative attachment, with the electron on what is lost, in eV", "methods_and_checks": ["A threshold is the least energy that an electron has to bring for the parts at rest, with no barrier or resonance calculated, and a negative one means that the step gives out energy. Single points in PySCF, in a triple-zeta basis with diffuse functions (quadruple zeta for CCSD(T)), on ωB97X-D3(BJ) structures, with a shared spin–orbit shift and, unless the value is vertical, zero-point energy. A member may never have been made. Each ion has the lowest form that any start reached. Other isomers weren't searched for, and may lie lower. Thresholds of attachment aren't checked against measurements."], "members": [{"member": "e⁻ + AsHMe2 → AsHMe + CH3⁻ (X = H)", "ωB97M-V": 2.64, "PBE0-D3(BJ)": 2.73, "r²SCAN-D4": 2.61, "B2GP-PLYP-D3(BJ)": 2.68, "CCSD(T)": 2.63}, {"member": "e⁻ + AsMe3 → AsMe2 + CH3⁻ (X = Me)", "ωB97M-V": 2.69, "PBE0-D3(BJ)": 2.76, "r²SCAN-D4": 2.64, "B2GP-PLYP-D3(BJ)": 2.72, "CCSD(T)": 2.69}, {"member": "e⁻ + AsMe2(iPr) → AsMe(iPr) + CH3⁻ (X = iPr, isopropyl)", "ωB97M-V": 2.73, "PBE0-D3(BJ)": 2.79, "r²SCAN-D4": 2.68, "B2GP-PLYP-D3(BJ)": 2.76, "CCSD(T)": 2.73}, {"member": "e⁻ + AsMe2(tBu) → AsMe(tBu) + CH3⁻ (X = tBu, tert-butyl)", "ωB97M-V": 2.7, "PBE0-D3(BJ)": 2.77, "r²SCAN-D4": 2.65, "B2GP-PLYP-D3(BJ)": 2.73, "CCSD(T)": 2.7}, {"member": "e⁻ + AsMe2Ph → AsMePh + CH3⁻ (X = Ph)", "ωB97M-V": 2.6, "PBE0-D3(BJ)": 2.65, "r²SCAN-D4": 2.51, "B2GP-PLYP-D3(BJ)": 2.69, "CCSD(T)": 2.61}, {"member": "e⁻ + AsMe2(SiMe3) → AsMe(SiMe3) + CH3⁻ (X = SiMe3, trimethylsilyl)", "ωB97M-V": 2.62, "PBE0-D3(BJ)": 2.7, "r²SCAN-D4": 2.58, "B2GP-PLYP-D3(BJ)": 2.66, "CCSD(T)": 2.62}, {"member": "e⁻ + AsMe2(NCO) → AsMe(NCO) + CH3⁻ (X = NCO, isocyanato)", "ωB97M-V": 2.66, "PBE0-D3(BJ)": 2.72, "r²SCAN-D4": 2.6, "B2GP-PLYP-D3(BJ)": 2.7, "CCSD(T)": 2.67}, {"member": "e⁻ + AsMe2(NHMe) → AsMe(NHMe) + CH3⁻ (X = NHMe, methylamido)", "ωB97M-V": 2.55, "PBE0-D3(BJ)": 2.6, "r²SCAN-D4": 2.48, "B2GP-PLYP-D3(BJ)": 2.57, "CCSD(T)": 2.57}, {"member": "e⁻ + AsMe2(NHtBu) → AsMe(NHtBu) + CH3⁻ (X = NHtBu, tert-butylamido)", "ωB97M-V": 2.56, "PBE0-D3(BJ)": 2.61, "r²SCAN-D4": 2.48, "B2GP-PLYP-D3(BJ)": 2.57, "CCSD(T)": 2.56}, {"member": "e⁻ + AsMe2(NEtMe) → AsMe(NEtMe) + CH3⁻ (X = NEtMe, ethylmethylamido)", "ωB97M-V": 2.56, "PBE0-D3(BJ)": 2.6, "r²SCAN-D4": 2.47, "B2GP-PLYP-D3(BJ)": 2.57, "CCSD(T)": 2.56}, {"member": "e⁻ + AsMe2(NEt2) → AsMe(NEt2) + CH3⁻ (X = NEt2, diethylamido)", "ωB97M-V": 2.53, "PBE0-D3(BJ)": 2.58, "r²SCAN-D4": 2.44, "B2GP-PLYP-D3(BJ)": 2.55, "CCSD(T)": 2.54}, {"member": "e⁻ + AsMe2(NiPr2) → AsMe(NiPr2) + CH3⁻ (X = NiPr2, diisopropylamido)", "ωB97M-V": 2.59, "PBE0-D3(BJ)": 2.63, "r²SCAN-D4": 2.48, "B2GP-PLYP-D3(BJ)": 2.59}, {"member": "e⁻ + AsMe2(OiPr) → AsMe(OiPr) + CH3⁻ (X = OiPr, isopropoxo)", "ωB97M-V": 2.63, "PBE0-D3(BJ)": 2.69, "r²SCAN-D4": 2.57, "B2GP-PLYP-D3(BJ)": 2.65, "CCSD(T)": 2.64}, {"member": "e⁻ + AsMe2(OtBu) → AsMe(OtBu) + CH3⁻ (X = OtBu, tert-butoxo)", "ωB97M-V": 2.64, "PBE0-D3(BJ)": 2.7, "r²SCAN-D4": 2.58, "B2GP-PLYP-D3(BJ)": 2.66, "CCSD(T)": 2.64}, {"member": "e⁻ + AsMe2(OSiMe3) → AsMe(OSiMe3) + CH3⁻ (X = OSiMe3, trimethylsiloxo)", "ωB97M-V": 2.67, "PBE0-D3(BJ)": 2.74, "r²SCAN-D4": 2.62, "B2GP-PLYP-D3(BJ)": 2.7, "CCSD(T)": 2.68}, {"member": "e⁻ + AsMe2(SMe) → AsMe(SMe) + CH3⁻ (X = SMe, methanethiolato)", "ωB97M-V": 2.52, "PBE0-D3(BJ)": 2.58, "r²SCAN-D4": 2.44, "B2GP-PLYP-D3(BJ)": 2.55, "CCSD(T)": 2.52}], "agreement": {"margin": 0.05, "all methods": {"on_each_member's_sign": {"agree": 16, "disagree": 0}, "on_each_pair's_order": {"agree": 61, "disagree": 0, "too_close_to_tell": 59}}, "PBE0-D3(BJ) against ωB97M-V": {"on_each_member's_sign": {"agree": 16, "disagree": 0}, "on_each_pair's_order": {"agree": 67, "disagree": 0, "too_close_to_tell": 53}, "mean_difference": 0.06, "mean_absolute_difference_as_percent_of_the_mean_size": 2.3, "mean_absolute_difference_in_changes_between_members_as_percent_of_their_mean_size": 20.7}, "r²SCAN-D4 against ωB97M-V": {"on_each_member's_sign": {"agree": 16, "disagree": 0}, "on_each_pair's_order": {"agree": 68, "disagree": 0, "too_close_to_tell": 52}, "mean_difference": -0.0663, "mean_absolute_difference_as_percent_of_the_mean_size": 2.5, "mean_absolute_difference_in_changes_between_members_as_percent_of_their_mean_size": 33.9}, "B2GP-PLYP-D3(BJ) against ωB97M-V": {"on_each_member's_sign": {"agree": 16, "disagree": 0}, "on_each_pair's_order": {"agree": 64, "disagree": 0, "too_close_to_tell": 56}, "mean_difference": 0.0287, "mean_absolute_difference_as_percent_of_the_mean_size": 1.1, "mean_absolute_difference_in_changes_between_members_as_percent_of_their_mean_size": 26.8}, "CCSD(T) against ωB97M-V": {"on_each_member's_sign": {"agree": 15, "disagree": 0}, "on_each_pair's_order": {"agree": 61, "disagree": 0, "too_close_to_tell": 44}, "mean_difference": 0.004, "mean_absolute_difference_as_percent_of_the_mean_size": 0.2, "mean_absolute_difference_in_changes_between_members_as_percent_of_their_mean_size": 10.2}}}, {"quantity": "the threshold at 0 K of dissociative ionisation, in eV", "methods_and_checks": ["A threshold is the least energy that an electron has to bring for the parts at rest, with no barrier or resonance calculated, and a negative one means that the step gives out energy. Single points in PySCF, in a triple-zeta basis with diffuse functions (quadruple zeta for CCSD(T)), on ωB97X-D3(BJ) structures, with a shared spin–orbit shift and, unless the value is vertical, zero-point energy. A member may never have been made. Each ion has the lowest form that any start reached. Other isomers weren't searched for, and may lie lower. The check that follows covers only the members that are marked as within it. On 16 measured thresholds of dissociative ionisation (of halomethanes, three hydrides and three carbonyls), ωB97M-V is off by a mean of 0.25 eV (2.1%), which passes the limit of 3% that was set beforehand, as do its trends."], "members": [{"member": "e⁻ + AsHMe2 → AsHMe⁺ + CH3 + 2 e⁻ (X = H)", "ωB97M-V": 11.13, "PBE0-D3(BJ)": 11.21, "r²SCAN-D4": 11.16, "B2GP-PLYP-D3(BJ)": 11.12, "CCSD(T)": 11.18}, {"member": "e⁻ + AsMe3 → AsMe2⁺ + CH3 + 2 e⁻ (X = Me)", "ωB97M-V": 10.51, "PBE0-D3(BJ)": 10.55, "r²SCAN-D4": 10.47, "B2GP-PLYP-D3(BJ)": 10.5, "CCSD(T)": 10.6}, {"member": "e⁻ + AsMe2(iPr) → AsMe(iPr)⁺ + CH3 + 2 e⁻ (X = iPr, isopropyl)", "ωB97M-V": 10.1, "PBE0-D3(BJ)": 10.04, "r²SCAN-D4": 9.94, "B2GP-PLYP-D3(BJ)": 10.09, "CCSD(T)": 10.22}, {"member": "e⁻ + AsMe2(tBu) → AsMe(tBu)⁺ + CH3 + 2 e⁻ (X = tBu, tert-butyl)", "ωB97M-V": 10.03, "PBE0-D3(BJ)": 9.95, "r²SCAN-D4": 9.86, "B2GP-PLYP-D3(BJ)": 10.02, "CCSD(T)": 10.16}, {"member": "e⁻ + AsMe2Ph → AsMePh⁺ + CH3 + 2 e⁻ (X = Ph)", "ωB97M-V": 9.86, "PBE0-D3(BJ)": 9.78, "r²SCAN-D4": 9.63, "B2GP-PLYP-D3(BJ)": 9.73, "CCSD(T)": 9.9}, {"member": "e⁻ + AsMe2(SiMe3) → AsMe(SiMe3)⁺ (rearranged) + CH3 + 2 e⁻ (X = SiMe3, trimethylsilyl)", "note": "AsMe(SiMe3)⁺ has 1 new As–C contact at a bonding distance (2.08 Å). So this value isn't comparable with an intact ion's.", "ωB97M-V": 9.85, "PBE0-D3(BJ)": 9.78, "r²SCAN-D4": 9.65, "B2GP-PLYP-D3(BJ)": 9.84, "CCSD(T)": 9.98}, {"member": "e⁻ + AsMe2(NCO) → AsMe(NCO)⁺ + CH3 + 2 e⁻ (X = NCO, isocyanato)", "ωB97M-V": 10.62, "PBE0-D3(BJ)": 10.63, "r²SCAN-D4": 10.49, "B2GP-PLYP-D3(BJ)": 10.58, "CCSD(T)": 10.67}, {"member": "e⁻ + AsMe2(NHMe) → AsMe(NHMe)⁺ + CH3 + 2 e⁻ (X = NHMe, methylamido)", "ωB97M-V": 9.14, "PBE0-D3(BJ)": 9.12, "r²SCAN-D4": 8.95, "B2GP-PLYP-D3(BJ)": 9.02, "CCSD(T)": 9.13}, {"member": "e⁻ + AsMe2(NHtBu) → AsMe(NHtBu)⁺ + CH3 + 2 e⁻ (X = NHtBu, tert-butylamido)", "ωB97M-V": 8.92, "PBE0-D3(BJ)": 8.86, "r²SCAN-D4": 8.69, "B2GP-PLYP-D3(BJ)": 8.77, "CCSD(T)": 8.9}, {"member": "e⁻ + AsMe2(NEtMe) → AsMe(NEtMe)⁺ + CH3 + 2 e⁻ (X = NEtMe, ethylmethylamido)", "ωB97M-V": 8.89, "PBE0-D3(BJ)": 8.84, "r²SCAN-D4": 8.64, "B2GP-PLYP-D3(BJ)": 8.71, "CCSD(T)": 8.82}, {"member": "e⁻ + AsMe2(NEt2) → AsMe(NEt2)⁺ + CH3 + 2 e⁻ (X = NEt2, diethylamido)", "ωB97M-V": 8.79, "PBE0-D3(BJ)": 8.73, "r²SCAN-D4": 8.53, "B2GP-PLYP-D3(BJ)": 8.62, "CCSD(T)": 8.73}, {"member": "e⁻ + AsMe2(NiPr2) → AsMe(NiPr2)⁺ + CH3 + 2 e⁻ (X = NiPr2, diisopropylamido)", "ωB97M-V": 8.72, "PBE0-D3(BJ)": 8.65, "r²SCAN-D4": 8.44, "B2GP-PLYP-D3(BJ)": 8.51}, {"member": "e⁻ + AsMe2(OiPr) → AsMe(OiPr)⁺ + CH3 + 2 e⁻ (X = OiPr, isopropoxo)", "ωB97M-V": 9.78, "PBE0-D3(BJ)": 9.77, "r²SCAN-D4": 9.6, "B2GP-PLYP-D3(BJ)": 9.69, "CCSD(T)": 9.82}, {"member": "e⁻ + AsMe2(OtBu) → AsMe(OtBu)⁺ + CH3 + 2 e⁻ (X = OtBu, tert-butoxo)", "ωB97M-V": 9.67, "PBE0-D3(BJ)": 9.65, "r²SCAN-D4": 9.47, "B2GP-PLYP-D3(BJ)": 9.56, "CCSD(T)": 9.7}, {"member": "e⁻ + AsMe2(OSiMe3) → AsMe(OSiMe3)⁺ + CH3 + 2 e⁻ (X = OSiMe3, trimethylsiloxo)", "ωB97M-V": 9.78, "PBE0-D3(BJ)": 9.77, "r²SCAN-D4": 9.63, "B2GP-PLYP-D3(BJ)": 9.72, "CCSD(T)": 9.84}, {"member": "e⁻ + AsMe2(SMe) → AsMe(SMe)⁺ + CH3 + 2 e⁻ (X = SMe, methanethiolato)", "ωB97M-V": 9.68, "PBE0-D3(BJ)": 9.65, "r²SCAN-D4": 9.47, "B2GP-PLYP-D3(BJ)": 9.58, "CCSD(T)": 9.69}], "agreement": {"margin": 0.05, "all methods": {"on_each_member's_sign": {"agree": 16, "disagree": 0}, "on_each_pair's_order": {"agree": 111, "disagree": 0, "too_close_to_tell": 9}}, "PBE0-D3(BJ) against ωB97M-V": {"on_each_member's_sign": {"agree": 16, "disagree": 0}, "on_each_pair's_order": {"agree": 112, "disagree": 0, "too_close_to_tell": 8}, "mean_difference": -0.0306, "mean_absolute_difference_as_percent_of_the_mean_size": 0.5, "mean_absolute_difference_in_changes_between_members_as_percent_of_their_mean_size": 6.3}, "r²SCAN-D4 against ωB97M-V": {"on_each_member's_sign": {"agree": 16, "disagree": 0}, "on_each_pair's_order": {"agree": 111, "disagree": 0, "too_close_to_tell": 9}, "mean_difference": -0.178, "mean_absolute_difference_as_percent_of_the_mean_size": 1.9, "mean_absolute_difference_in_changes_between_members_as_percent_of_their_mean_size": 10.7}, "B2GP-PLYP-D3(BJ) against ωB97M-V": {"on_each_member's_sign": {"agree": 16, "disagree": 0}, "on_each_pair's_order": {"agree": 114, "disagree": 0, "too_close_to_tell": 6}, "mean_difference": -0.0881, "mean_absolute_difference_as_percent_of_the_mean_size": 0.9, "mean_absolute_difference_in_changes_between_members_as_percent_of_their_mean_size": 10.0}, "CCSD(T) against ωB97M-V": {"on_each_member's_sign": {"agree": 15, "disagree": 0}, "on_each_pair's_order": {"agree": 101, "disagree": 0, "too_close_to_tell": 4}, "mean_difference": 0.0393, "mean_absolute_difference_as_percent_of_the_mean_size": 0.6, "mean_absolute_difference_in_changes_between_members_as_percent_of_their_mean_size": 9.6}}}, {"quantity": "the threshold at 0 K of dissociative attachment, with the electron on what remains, in eV", "methods_and_checks": ["A threshold is the least energy that an electron has to bring for the parts at rest, with no barrier or resonance calculated, and a negative one means that the step gives out energy. Single points in PySCF, in a triple-zeta basis with diffuse functions (quadruple zeta for CCSD(T)), on ωB97X-D3(BJ) structures, with a shared spin–orbit shift and, unless the value is vertical, zero-point energy. A member may never have been made. Each ion has the lowest form that any start reached. Other isomers weren't searched for, and may lie lower. Thresholds of attachment aren't checked against measurements."], "members": [{"member": "e⁻ + AsHMe2 → AsHMe⁻ + CH3 (X = H)", "ωB97M-V": 1.82, "PBE0-D3(BJ)": 1.83, "r²SCAN-D4": 1.65, "B2GP-PLYP-D3(BJ)": 1.8, "CCSD(T)": 1.75}, {"member": "e⁻ + AsMe3 → AsMe2⁻ + CH3 (X = Me)", "ωB97M-V": 2.1, "PBE0-D3(BJ)": 2.12, "r²SCAN-D4": 1.95, "B2GP-PLYP-D3(BJ)": 2.07, "CCSD(T)": 2.04}, {"member": "e⁻ + AsMe2(iPr) → AsMe(iPr)⁻ + CH3 (X = iPr, isopropyl)", "ωB97M-V": 1.99, "PBE0-D3(BJ)": 2.0, "r²SCAN-D4": 1.81, "B2GP-PLYP-D3(BJ)": 1.95, "CCSD(T)": 1.92}, {"member": "e⁻ + AsMe2(tBu) → AsMe(tBu)⁻ + CH3 (X = tBu, tert-butyl)", "ωB97M-V": 1.92, "PBE0-D3(BJ)": 1.94, "r²SCAN-D4": 1.74, "B2GP-PLYP-D3(BJ)": 1.89, "CCSD(T)": 1.84}, {"member": "e⁻ + AsMe2Ph → AsMePh⁻ + CH3 (X = Ph)", "ωB97M-V": 1.51, "PBE0-D3(BJ)": 1.42, "r²SCAN-D4": 1.17, "B2GP-PLYP-D3(BJ)": 1.42, "CCSD(T)": 1.4}, {"member": "e⁻ + AsMe2(SiMe3) → AsMe(SiMe3)⁻ + CH3 (X = SiMe3, trimethylsilyl)", "ωB97M-V": 1.4, "PBE0-D3(BJ)": 1.43, "r²SCAN-D4": 1.22, "B2GP-PLYP-D3(BJ)": 1.37, "CCSD(T)": 1.3}, {"member": "e⁻ + AsMe2(NCO) → AsMe(NCO)⁻ + CH3 (X = NCO, isocyanato)", "ωB97M-V": 1.37, "PBE0-D3(BJ)": 1.39, "r²SCAN-D4": 1.26, "B2GP-PLYP-D3(BJ)": 1.33, "CCSD(T)": 1.3}, {"member": "e⁻ + AsMe2(NHMe) → AsMe(NHMe)⁻ + CH3 (X = NHMe, methylamido)", "ωB97M-V": 2.0, "PBE0-D3(BJ)": 2.01, "r²SCAN-D4": 1.84, "B2GP-PLYP-D3(BJ)": 1.97, "CCSD(T)": 1.95}, {"member": "e⁻ + AsMe2(NHtBu) → AsMe(NHtBu)⁻ + CH3 (X = NHtBu, tert-butylamido)", "ωB97M-V": 1.95, "PBE0-D3(BJ)": 1.95, "r²SCAN-D4": 1.76, "B2GP-PLYP-D3(BJ)": 1.92, "CCSD(T)": 1.87}, {"member": "e⁻ + AsMe2(NEtMe) → AsMe(NEtMe)⁻ + CH3 (X = NEtMe, ethylmethylamido)", "ωB97M-V": 1.91, "PBE0-D3(BJ)": 1.91, "r²SCAN-D4": 1.71, "B2GP-PLYP-D3(BJ)": 1.88, "CCSD(T)": 1.84}, {"member": "e⁻ + AsMe2(NEt2) → AsMe(NEt2)⁻ + CH3 (X = NEt2, diethylamido)", "ωB97M-V": 1.88, "PBE0-D3(BJ)": 1.88, "r²SCAN-D4": 1.68, "B2GP-PLYP-D3(BJ)": 1.85, "CCSD(T)": 1.81}, {"member": "e⁻ + AsMe2(NiPr2) → AsMe(NiPr2)⁻ + CH3 (X = NiPr2, diisopropylamido)", "ωB97M-V": 1.85, "PBE0-D3(BJ)": 1.83, "r²SCAN-D4": 1.64, "B2GP-PLYP-D3(BJ)": 1.82}, {"member": "e⁻ + AsMe2(OiPr) → AsMe(OiPr)⁻ + CH3 (X = OiPr, isopropoxo)", "ωB97M-V": 1.92, "PBE0-D3(BJ)": 1.94, "r²SCAN-D4": 1.78, "B2GP-PLYP-D3(BJ)": 1.91, "CCSD(T)": 1.88}, {"member": "e⁻ + AsMe2(OtBu) → AsMe(OtBu)⁻ + CH3 (X = OtBu, tert-butoxo)", "ωB97M-V": 1.94, "PBE0-D3(BJ)": 1.95, "r²SCAN-D4": 1.79, "B2GP-PLYP-D3(BJ)": 1.93, "CCSD(T)": 1.89}, {"member": "e⁻ + AsMe2(OSiMe3) → AsMe(OSiMe3)⁻ + CH3 (X = OSiMe3, trimethylsiloxo)", "ωB97M-V": 1.82, "PBE0-D3(BJ)": 1.86, "r²SCAN-D4": 1.7, "B2GP-PLYP-D3(BJ)": 1.82, "CCSD(T)": 1.77}, {"member": "e⁻ + AsMe2(SMe) → AsMe(SMe)⁻ + CH3 (X = SMe, methanethiolato)", "ωB97M-V": 1.44, "PBE0-D3(BJ)": 1.45, "r²SCAN-D4": 1.27, "B2GP-PLYP-D3(BJ)": 1.4, "CCSD(T)": 1.37}], "agreement": {"margin": 0.05, "all methods": {"on_each_member's_sign": {"agree": 16, "disagree": 0}, "on_each_pair's_order": {"agree": 87, "disagree": 2, "too_close_to_tell": 31}}, "PBE0-D3(BJ) against ωB97M-V": {"on_each_member's_sign": {"agree": 16, "disagree": 0}, "on_each_pair's_order": {"agree": 91, "disagree": 0, "too_close_to_tell": 29}, "mean_difference": 0.00562, "mean_absolute_difference_as_percent_of_the_mean_size": 1.1, "mean_absolute_difference_in_changes_between_members_as_percent_of_their_mean_size": 10.5}, "r²SCAN-D4 against ωB97M-V": {"on_each_member's_sign": {"agree": 16, "disagree": 0}, "on_each_pair's_order": {"agree": 87, "disagree": 2, "too_close_to_tell": 31}, "mean_difference": -0.178, "mean_absolute_difference_as_percent_of_the_mean_size": 9.9, "mean_absolute_difference_in_changes_between_members_as_percent_of_their_mean_size": 20.3}, "B2GP-PLYP-D3(BJ) against ωB97M-V": {"on_each_member's_sign": {"agree": 16, "disagree": 0}, "on_each_pair's_order": {"agree": 91, "disagree": 0, "too_close_to_tell": 29}, "mean_difference": -0.0306, "mean_absolute_difference_as_percent_of_the_mean_size": 1.7, "mean_absolute_difference_in_changes_between_members_as_percent_of_their_mean_size": 7.4}, "CCSD(T) against ωB97M-V": {"on_each_member's_sign": {"agree": 15, "disagree": 0}, "on_each_pair's_order": {"agree": 82, "disagree": 0, "too_close_to_tell": 23}, "mean_difference": -0.0693, "mean_absolute_difference_as_percent_of_the_mean_size": 3.9, "mean_absolute_difference_in_changes_between_members_as_percent_of_their_mean_size": 7.9}}}]}